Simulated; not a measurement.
{"material": "amorphous SiO₂/largely crystalline HfO₂ with an oxide layer of 50% C and 50% Ca", "family": "dipole layers between amorphous silica and largely crystalline hafnia", "design": {"dopant": "C", "codopant": "Ca", "share": 50}, "added_cations_1e14_per_cm2": {"C": 3.63, "Ca": 3.63}, "method": "Learned potentials made this structure. NEP89 quenched the two films, and PET-MAD relaxed them, and then, with every mass set to 25 u, melted the middle of the stack at 5000 K, held it at 3200 K for 4.5 ps, cooled it to 1400 K in 9 ps and then to 100 K, and relaxed it. r²SCAN at 500 eV (PAW, Γ point, dipole correction) then relaxed it for up to 12 steps, towards 0.12 eV/Å. Atoms tagged 0 stayed where the potentials put them, and those tagged 2 moved as one body. The undoped stacks' and crystalline oxides' values were calculated beforehand in the DFT code, with the same PAW files. A threshold shift is the vacuum step of a blank, which is the same stack with a layer of HfO₂, less this stack's. In trials with C alone, no chain of bonds joined the silica to the hafnia in 12 of 16 cells. The shift of such a cell is that of two separate faces with the oxide between them, and not of a bonded gate stack. About half of the carbon was free CO₂.", "check_against_measurements": "This method missed its check: for six elements, differences between mean shifts were 0.32 V off, where 0.25 was allowed and predicting no change gives 0.44. That supports a large change's direction, and not its size. The other quantities are unchecked. No measured shift was compared for C. No measured shift was compared for Ca.", "limits": "There is no silicon channel, gate metal or fixed charge, and the layer was put at the interface by hand. The potentials have no explicit long-range electrostatics. PET-MAD's energies favour large dipoles more than r²SCAN's do, so it probably exaggerates differences between layers. The slab's free faces can set its gap. The melt's height is fixed by an assumed volume for each oxide, which the added thickness mostly repeats.", "note": "This is one small glass. Its step scatters from glass to glass by 0.6 to 1.2 V, depending on the layer, so only the mean of many is a prediction. A state's shares are as the DFT code divides it among the atoms, and another division would give other shares.", "zero_of_the_shifts": "The blank only adds HfO₂ to HfO₂, which should shift nothing, yet its vacuum step lies 0.26 ± 0.05 V from that of the stack with no layer, for an unknown cause. So the zero of these shifts is unsure by about that much, and those from the blank were mostly more negative than the measured ones.", "threshold_shift_of_all_cells_V": {"mean": -0.777, "standard_error": 0.092, "cells": 124, "mean_from_the_stack_with_no_layer": -0.517}, "r2SCAN": {"vacuum_step_hafnia_less_silica_eV": -1.49, "slab_gap_eV": 3.224, "highest_filled_state_shares": {"O": 0.95, "Si": 0.03, "Hf": 0.0, "C": 0.0, "Ca": 0.02}, "lowest_empty_state_shares": {"O": 0.4, "Si": 0.0, "Hf": 0.6, "C": 0.0, "Ca": 0.0}, "threshold_shift_V": -0.132, "largest_force_left_eV_per_angstrom": 0.141, "dopants": {"C": {"effective_coordination_number": 2.67, "oxygen_bond_angstrom": 1.249, "share_of_its_oxygens_on_Si": 0.0, "share_of_its_oxygens_on_Hf": 0.64}, "Ca": {"effective_coordination_number": 4.7, "oxygen_bond_angstrom": 2.347, "share_of_its_oxygens_on_Si": 0.5, "share_of_its_oxygens_on_Hf": 0.39}}, "Si_O_Si_bridges": 45, "oxygens_on_one_Si": 6, "O_O_bonds": 0}, "structure_from_the_learned_potentials": {"cell_angstrom": [10.5, 10.5, 29.0], "elements": "O Si O Si O O O Si Si Si Si O O O O O O O Si O O O O O O O O Si Si O O O Si Si Si Si O O O O O Si O Si Si O O Si O O O Si Si Si O O Si O O O O O O O O O O Si Si O O Si O O O O Hf O Hf O Hf O O O O O O O Hf O O O O Hf O Hf Hf Hf Hf Hf O O O O O O O O Hf Hf O O O O O O O O Hf Hf O O Hf O Hf O O Hf O Hf O Hf O O Hf O Hf O Hf Hf O Hf O O O C O O C O C O O O C Ca Ca O O O O Ca O Ca", "tags": "11100011011101111000110011011101001011001111000111100000000100000100000112211211111112122112122122112222121111211122211212222222211211212212112211111111111111111111", "positions_angstrom": [[8.922, 7.293, 11.902], [3.014, 2.126, 12.069], [6.192, 2.862, 9.092], [8.991, 2.382, 6.168], [5.299, 9.043, 7.067], [9.316, 6.219, 5.082], [1.526, 1.826, 12.561], [8.123, 1.91, 11.794], [4.609, 7.704, 7.65], [3.632, 4.731, 11.18], [5.624, 0.988, 13.631], [1.778, 9.978, 9.832], [9.418, 9.768, 7.429], [9.467, 1.086, 12.318], [7.155, 5.306, 9.629], [3.34, 8.765, 11.54], [3.658, 6.302, 11.416], [3.86, 3.095, 7.955], [1.38, 1.75, 6.527], [6.755, 5.609, 5.074], [3.112, 3.744, 12.325], [4.513, 7.787, 9.281], [10.026, 8.776, 5.081], [5.055, 3.831, 5.815], [5.256, 4.279, 11.146], [8.118, 1.479, 10.165], [8.08, 2.36, 7.521], [4.456, 7.657, 10.92], [10.003, 7.264, 10.739], [1.094, 7.484, 11.146], [10.437, 7.407, 7.279], [0.374, 0.693, 14.547], [5.292, 5.45, 5.748], [2.692, 6.386, 6.099], [2.592, 0.763, 9.244], [8.342, 5.941, 8.707], [5.852, 7.714, 11.67], [9.676, 5.954, 9.72], [0.071, 2.704, 6.44], [8.96, 0.892, 5.463], [4.612, 5.11, 8.96], [0.42, 0.733, 12.952], [2.494, 4.425, 9.967], [1.736, 9.008, 11.152], [9.948, 10.167, 5.931], [8.339, 5.241, 7.267], [8.464, 3.611, 5.249], [7.31, 1.707, 8.798], [0.992, 9.812, 12.342], [7.292, 7.138, 14.459], [4.214, 1.395, 12.829], [4.161, 2.634, 6.433], [5.199, 0.071, 7.582], [8.218, 5.172, 5.648], [0.951, 0.298, 5.928], [2.693, 2.35, 5.761], [10.4, 7.28, 5.648], [2.547, 5.174, 7.192], [3.906, 0.121, 8.56], [10.019, 8.645, 9.791], [8.208, 7.57, 8.548], [5.4, 6.366, 7.115], [3.919, 6.022, 5.064], [6.625, 0.3, 8.289], [1.715, 1.569, 8.09], [3.042, 1.726, 10.47], [4.995, 1.237, 6.456], [9.597, 8.398, 8.279], [3.162, 4.442, 8.52], [3.12, 7.67, 6.993], [1.366, 6.71, 5.247], [5.859, 4.322, 9.632], [8.401, 6.162, 19.848], [1.804, 9.651, 23.931], [1.805, 6.153, 23.936], [5.231, 2.586, 20.281], [4.297, 4.378, 19.835], [1.802, 2.65, 23.932], [9.136, 0.879, 19.815], [0.939, 3.15, 16.547], [3.925, 0.99, 19.726], [8.847, 2.512, 15.732], [0.102, 2.464, 20.22], [5.895, 7.553, 18.769], [2.545, 1.038, 18.238], [4.209, 4.403, 21.922], [5.4, 0.067, 18.885], [9.458, 4.409, 21.921], [2.954, 7.902, 23.507], [7.838, 0.379, 17.355], [2.865, 9.541, 19.786], [9.462, 7.901, 21.922], [1.017, 7.916, 18.562], [2.951, 0.901, 23.504], [6.73, 0.904, 22.119], [9.72, 4.222, 16.518], [0.368, 9.651, 22.402], [5.619, 6.153, 22.406], [2.22, 7.56, 20.095], [9.511, 7.762, 19.715], [9.455, 0.908, 21.919], [1.484, 4.403, 22.117], [9.495, 9.655, 23.87], [9.493, 2.656, 23.872], [0.486, 6.467, 20.422], [9.497, 6.153, 23.878], [0.197, 9.2, 16.456], [3.149, 5.974, 19.677], [1.351, 9.9, 18.344], [8.912, 4.258, 19.622], [6.734, 4.404, 22.116], [8.716, 8.18, 17.867], [8.111, 4.172, 17.731], [8.02, 9.588, 19.896], [4.205, 0.902, 21.922], [7.056, 6.152, 23.935], [4.246, 9.654, 23.88], [1.408, 8.371, 14.745], [6.906, 9.376, 18.243], [8.2, 0.903, 23.504], [5.742, 5.971, 20.316], [4.246, 6.15, 23.875], [8.205, 7.902, 23.506], [1.489, 7.902, 22.116], [2.951, 4.4, 23.506], [7.052, 2.655, 23.933], [6.736, 7.901, 22.118], [5.615, 2.654, 22.406], [7.055, 9.652, 23.932], [9.47, 0.644, 15.928], [0.024, 4.421, 18.465], [5.617, 9.652, 22.407], [8.647, 9.619, 14.876], [10.388, 0.915, 18.044], [0.366, 2.653, 22.403], [2.38, 9.406, 16.475], [8.203, 4.403, 23.505], [1.48, 0.902, 22.115], [1.195, 2.684, 18.418], [0.368, 6.154, 22.406], [7.996, 2.433, 19.779], [8.892, 7.884, 15.906], [4.211, 7.908, 21.925], [4.242, 2.652, 23.874], [9.636, 6.07, 15.782], [1.662, 5.373, 14.002], [5.889, 1.869, 14.919], [6.768, 8.149, 16.311], [1.369, 8.967, 15.816], [2.624, 5.994, 14.19], [5.726, 6.355, 19.059], [6.893, 1.028, 12.493], [5.128, 7.218, 15.08], [5.415, 5.396, 18.262], [6.309, 7.494, 15.264], [3.706, 8.601, 13.999], [7.389, 5.595, 12.186], [8.026, 3.468, 12.022], [5.497, 9.884, 13.865], [0.16, 9.714, 20.214], [0.702, 4.756, 13.82], [6.846, 2.416, 16.799], [2.89, 3.093, 19.425], [7.404, 9.098, 12.807]]}, "structure_after_r2SCAN": {"cell_angstrom": [10.5, 10.5, 29.0], "elements": "O Si O Si O O O Si Si Si Si O O O O O O O Si O O O O O O O O Si Si O O O Si Si Si Si O O O O O Si O Si Si O O Si O O O Si Si Si O O Si O O O O O O O O O O Si Si O O Si O O O O Hf O Hf O Hf O O O O O O O Hf O O O O Hf O Hf Hf Hf Hf Hf O O O O O O O O Hf Hf O O O O O O O O Hf Hf O O Hf O Hf O O Hf O Hf O Hf O O Hf O Hf O Hf Hf O Hf O O O C O O C O C O O O C Ca Ca O O O O Ca O Ca", "tags": "11100011011101111000110011011101001011001111000111100000000100000100000112211211111112122112122122112222121111211122211212222222211211212212112211111111111111111111", "positions_angstrom": [[8.976, 7.18, 11.888], [2.949, 2.012, 12.068], [6.196, 2.836, 9.097], [8.991, 2.382, 6.168], [5.299, 9.043, 7.067], [9.316, 6.219, 5.082], [1.52, 1.676, 12.702], [8.14, 1.789, 11.778], [4.609, 7.704, 7.65], [3.609, 4.65, 11.204], [5.573, 0.786, 13.519], [1.782, 9.849, 9.682], [9.418, 9.768, 7.429], [9.47, 0.922, 12.281], [7.161, 5.268, 9.621], [3.368, 8.684, 11.453], [3.644, 6.222, 11.451], [3.86, 3.095, 7.955], [1.38, 1.75, 6.527], [6.755, 5.609, 5.074], [3.07, 3.628, 12.31], [4.461, 7.734, 9.256], [10.026, 8.776, 5.081], [5.055, 3.831, 5.815], [5.234, 4.206, 11.133], [8.138, 1.426, 10.142], [8.08, 2.36, 7.521], [4.459, 7.54, 10.88], [10.037, 7.188, 10.707], [1.15, 7.37, 10.991], [10.437, 7.407, 7.279], [0.317, 0.178, 14.454], [5.292, 5.45, 5.748], [2.692, 6.386, 6.099], [2.555, 0.702, 9.208], [8.342, 5.941, 8.707], [5.913, 7.535, 11.491], [9.689, 5.908, 9.673], [0.071, 2.704, 6.44], [8.96, 0.892, 5.463], [4.618, 5.1, 8.953], [0.417, 0.524, 12.9], [2.494, 4.39, 9.964], [1.781, 8.889, 11.003], [9.948, 10.167, 5.931], [8.339, 5.241, 7.267], [8.464, 3.611, 5.249], [7.318, 1.696, 8.791], [1.055, 9.698, 12.19], [7.018, 6.62, 14.138], [4.191, 1.261, 12.724], [4.161, 2.634, 6.433], [5.199, 0.071, 7.582], [8.218, 5.172, 5.648], [0.951, 0.298, 5.928], [2.693, 2.35, 5.761], [10.4, 7.28, 5.648], [2.547, 5.174, 7.192], [3.906, 0.121, 8.56], [9.992, 8.61, 9.808], [8.208, 7.57, 8.548], [5.4, 6.366, 7.115], [3.919, 6.022, 5.064], [6.625, 0.3, 8.289], [1.715, 1.569, 8.09], [2.89, 1.64, 10.477], [4.995, 1.237, 6.456], [9.597, 8.398, 8.279], [3.162, 4.442, 8.52], [3.12, 7.67, 6.993], [1.366, 6.71, 5.247], [5.849, 4.297, 9.624], [8.175, 5.428, 19.454], [1.555, 8.876, 23.442], [1.556, 5.378, 23.446], [5.018, 1.82, 19.771], [4.048, 3.603, 19.35], [1.553, 1.876, 23.442], [8.86, 0.11, 19.271], [0.772, 2.509, 16.115], [3.672, 0.238, 19.267], [8.62, 1.885, 15.455], [-0.162, 1.713, 19.741], [5.741, 6.712, 18.217], [2.352, 0.281, 17.745], [3.96, 3.628, 21.433], [5.156, -0.749, 18.512], [9.21, 3.634, 21.431], [2.706, 7.127, 23.018], [7.743, -0.276, 17.248], [2.624, 8.792, 19.342], [9.213, 7.126, 21.433], [0.85, 7.162, 18.07], [2.702, 0.126, 23.015], [6.481, 0.129, 21.629], [9.549, 3.611, 16.086], [0.12, 8.876, 21.913], [5.371, 5.378, 21.917], [2.001, 6.784, 19.609], [9.266, 7.014, 19.256], [9.206, 0.133, 21.43], [1.235, 3.628, 21.628], [9.246, 8.88, 23.381], [9.244, 1.881, 23.382], [0.263, 5.707, 19.936], [9.248, 5.378, 23.388], [-0.0, 8.406, 15.975], [2.931, 5.207, 19.162], [1.165, 9.144, 17.87], [8.756, 3.542, 19.197], [6.485, 3.629, 21.627], [8.482, 7.451, 17.419], [7.969, 3.648, 17.323], [7.78, 8.771, 19.525], [3.956, 0.128, 21.432], [6.807, 5.378, 23.445], [3.997, 8.879, 23.39], [1.229, 7.678, 14.224], [6.677, 8.627, 17.863], [7.952, 0.128, 23.014], [5.502, 5.208, 19.832], [3.997, 5.376, 23.386], [7.956, 7.127, 23.016], [1.24, 7.127, 21.626], [2.702, 3.626, 23.016], [6.804, 1.88, 23.443], [6.487, 7.126, 21.628], [5.367, 1.879, 21.916], [6.806, 8.877, 23.443], [9.248, 0.054, 15.64], [-0.139, 3.713, 18.042], [5.368, 8.877, 21.917], [8.434, 9.109, 14.543], [10.239, 0.183, 17.589], [0.117, 1.878, 21.913], [2.171, 8.712, 15.968], [7.954, 3.628, 23.016], [1.231, 0.127, 21.626], [0.98, 1.946, 17.953], [0.119, 5.379, 21.917], [7.778, 1.732, 19.218], [8.659, 7.267, 15.462], [3.962, 7.134, 21.435], [3.994, 1.878, 23.385], [9.366, 5.463, 15.339], [1.537, 4.549, 14.281], [5.739, 1.542, 14.892], [6.474, 7.781, 15.878], [1.153, 8.229, 15.314], [2.471, 5.016, 14.782], [5.542, 5.533, 18.564], [6.883, 0.919, 12.438], [4.836, 6.944, 14.583], [5.236, 4.542, 17.794], [6.02, 7.106, 14.849], [3.51, 8.643, 13.898], [7.417, 5.448, 12.118], [8.083, 3.336, 12.051], [5.438, 9.678, 13.621], [-0.09, 8.964, 19.706], [0.578, 4.094, 13.797], [6.681, 1.888, 16.812], [2.64, 2.296, 19.029], [7.342, 8.967, 12.506]]}, "run_times": ["melt and quench of 2 cells with the learned potential PET-MAD, 64 runs (164 atoms): 2,156 to 4,932 s each on 4 vCPUs (AMD EPYC, Intel Xeon).", "r²SCAN relaxation, 125 runs (164 atoms): 141 to 1,114 s each on 16 vCPUs (AMD EPYC, Intel Xeon).", "HSE06 single point, 4 runs (164 atoms): 451 to 696 s each on 16 vCPUs (AMD EPYC)."]}